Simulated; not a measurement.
{"material": "amorphous Si₂₉Se₇₁", "family": "selector and phase-change alloys", "design": {"base": "Se", "second": "Si", "second_percent": 29, "third": null, "third_percent": 0, "fourth": null, "fourth_percent": 0}, "nominal_atomic_percent": {"Se": 71.0, "Si": 29.0}, "method": "A learned potential (a NEP) cooled 6 melts of about 100 atoms (starting temperature 1200 K) at 0.7 K/ps, under 0.3 GPa, and another, PET-MAD, annealed them. r²SCAN+rVV10 then relaxed each glass's atoms and volume at 0 K. The melts were cooled under a load, which was chosen to bring six trial glasses near their measured densities. So fast a quench leaves more disorder than a real glass has, and the composition may really crystallise or unmix. The cells were relaxed in r²SCAN+rVV10 at one k-point, without spin, first by VASP and then more tightly by our DFT code, which moved a cell's atoms by up to 1.27 Å. The density, the neighbours, the spectrum and HSE06's levels are our DFT code's, of the cells as it left them. The moduli, the formation energy and any dielectric constant are VASP's, of the cells as VASP had left them. A cell counts as relaxed if no force is over 0.15 eV/Å. A learned potential proposes how the ions follow a strain or a field, and directions in which it slides are pinned. That can leave one cell's modulus a fifth too high. The moduli are Voigt's averages, an upper bound. Neighbours are counted within 0.4 Å of the sum of their covalent radii but not across four-membered rings, and their means are over the atoms. The mean bond length averages each kind of bond's median. The formation energy is from the elements' crystals and molecules, whose runs had their own cutoff and k-meshes, with no correction. The electrons' responses are plain r²SCAN's. The spectrum is our DFT code's, of independent electrons on a 2×2×2 mesh, with the empty bands raised by HSE06's shift. Tauc's line is fitted where α is 100,000 to 400,000 per cm. The index is at 1550 nm, from that spectrum alone. The index leaves out the defects' absorption, below the Tauc gap or under 0.25 eV in r²SCAN. From that cut up to the foot of the range of Tauc's fit, or to 0.2 eV above the cut if that is higher, ε₂ is capped by a curve of Tauc's form, (1 − cut/E)², which is scaled to meet the spectrum there, so that ε₂ falls to zero with no step. That shape is a choice. The index's standard error holds the cut and the cap still. A nearly gapless cell's index can be a fifth from the others'.", "check_against_measurements": {"summary": "Against measurements on chalcogenide films and glasses, this method's mean error, and its root-mean-square error in a change, were: density 3% low and 4% (32 cases, and 1 with no value); Young's modulus 14% low and 20% (32 cases); index 7% high and 11% (18 cases); dielectric constant κ 4% high and 24% (8 cases, and 2 with no value); Tauc gap 22% low and 29% (27 cases). Over amorphous materials of all sorts, they were 1% high and 2% for 50 bond lengths, and 1% high and 13% for 53 coordination numbers. Between like materials the Tauc gap did no better than predicting no change. There were too few cases to judge dielectric constant κ. No formation energy or thermal conductivity was compared. The check didn't have the cap on the spectrum, or our DFT code's relaxation, spectra and levels, so the errors with those are untested.", "properties": {"density": {"bar": "met", "least_change_taken_as_resolved": "10%"}, "Young's modulus": {"bar": "missed, with an error in a change of 20%, against a bar of 13% and 44% for predicting no change", "least_change_taken_as_resolved": "22%"}, "refractive index": {"bar": "missed, with an error in a change of 11%, against a bar of 3.5% and 22% for predicting no change", "least_change_taken_as_resolved": "13%"}, "mean bond length": {"bar": "missed, with an error in a change of 2.7% among films, against a bar of 2% and 22% for predicting no change", "least_change_taken_as_resolved": "4%"}, "mean coordination number": {"bar": "missed, with an error in a change of 13% (15% among films), against a bar of 10% and 69% for predicting no change", "least_change_taken_as_resolved": "17%"}}, "failed": {"Tauc gap, between like materials": "an error in a change of 29%, against a bar of 9% and 24% for predicting no change"}}, "density_g_per_cm3": {"mean": 3.372, "standard_error": 0.057, "cells": 6}, "youngs_modulus_gpa": null, "refractive_index": {"mean": 2.115, "standard_error": 0.021, "cells": 6}, "static_dielectric_constant": {"mean": 5.976, "standard_error": 0.282, "cells": 3}, "tauc_gap_ev": {"mean": 2.3, "standard_error": 0.056, "cells": 6}, "mean_coordination": {"mean": 2.587, "standard_error": 0.004, "cells": 6}, "mean_bond_length_angstrom": {"mean": 2.298, "standard_error": 0.001, "cells": 6}, "formation_energy_ev_per_atom": {"mean": -0.346, "standard_error": 0.004, "cells": 6}, "reuss_lower_bound_on_youngs_modulus_gpa": null, "neighbours": {"Se": {"Se": {"number": 0.39, "median_distance_angstrom": 2.377}, "Si": {"number": 1.62, "median_distance_angstrom": 2.288}}, "Si": {"Se": {"number": 3.966, "median_distance_angstrom": 2.288}, "Si": {"number": 0.034, "median_distance_angstrom": 2.371}}}, "spectrum": {"note": "Near and below the gap it includes the defect states that so fast a quench leaves. There one cell's transition can dominate, and so coarse a mesh can exaggerate it.", "photon_energy_ev": [1.3, 1.8, 2.3, 2.8, 3.3, 3.8, 4.3, 4.8, 5.3], "epsilon_2": [0.067, 0.232, 0.334, 0.768, 1.433, 2.299, 3.345, 4.02, 4.742]}, "each_cells_hse06_gap_between_levels_at_gamma_ev": [1.935, 1.585, 2.441, 1.383, 1.799, 1.091], "hse06_shift_of_the_spectrum_ev": 0.647, "each_cells_refractive_index": [2.153, 2.157, 2.09, 2.087, 2.035, 2.164], "notes_on_the_results": {"why_null": "Values of youngs_modulus_gpa and reuss_lower_bound_on_youngs_modulus_gpa that aren't known to be sound are left out.", "remarks": ["Cell 4 gave no response to a field. As VASP had left it, its gap in r²SCAN is under 0.25 eV, which is too narrow for a finite field.", "HSE06's highest filled and lowest empty levels at Γ may be a defect's.", "HSE06's shift is how much further apart it puts the six levels on each side of the gap, on average, than r²SCAN does.", "Tauc's line is fitted to the cells' mean r²SCAN spectrum of independent electrons, raised by HSE06's shift, where α is 100,000 to 400,000 cm⁻¹.", "The cells that have a spectrum have a mean density of 3.372 g/cm³.", "The index depends on the place and the shape of its cut. With a linear ramp from 0.2 eV below the cut to 0.2 eV above it, in place of the cap, it would be 2.130."]}, "run_times": ["melt and quench on a learned NEP in LAMMPS, and an anneal on PET-MAD-S 1.6, 6 runs (100 atoms): 915 to 1,177 s each on 4 vCPUs (AMD EPYC).", "r²SCAN+rVV10 relaxation in our DFT code, 6 runs (100 atoms): 65 to 694 s each on 8 vCPUs (AMD EPYC, Intel Xeon).", "r²SCAN optical spectrum and HSE06 levels in our DFT code, 6 runs (100 atoms): 97 to 210 s each on 16 vCPUs (AMD EPYC, Intel Xeon)."]}